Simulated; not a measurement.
{"material": "amorphous Tm₂O₃ on SiGe", "family": "amorphous insulators on silicon, germanium and other cubic channels", "design": {"channel": "SiGe", "host": "Tm", "guest": null, "share": 0.4, "nitrogen": 0}, "what": "one periodic stack of amorphous Tm₂O₃ and SiGe(001), with two interfaces", "formula": "Tm46Ge44O85Si44", "method": "A stack is periodic, with two abrupt interfaces on SiGe(001), and has no native oxide, interlayer, hydrogen or fixed charge. The insulator has just enough extra anions to take the electrons of the faces' cut bonds. The channel is an unstrained, ordered cell of eight atoms, and not a random alloy. The insulator was melted and quenched between the faces by the learned potential PET-MAD, with every mass set to 25 u, under restraints that keep the channel whole, its back bonds free of anions, the anions apart and the film unpolarised. Then r²SCAN relaxed it for up to about eight steps at one k-point, with the channel's inner planes held, and lined up the two sides by the potentials at their atoms. The insulator's edges are medians over 6 cells of the glass alone, which PET-MAD quenched and r²SCAN relaxed. They are from PBE0 with 1/ε∞ of exact exchange, in one snapshot of PET-MAD's zero-point and 300 K vibrations. The channel's edges are HSE06's at r²SCAN's lattice, with the valence edge raised as spin–orbit coupling raises r²SCAN's. The code is our DFT code, but for the channel's lattice and spin–orbit shift and the glass's ε∞, which are VASP's.", "check_against_measurements": {"summary": "This method failed its check, against internal photoemission from one group on 12 channels and photoemission from seven groups on silicon. Between channels, a change in the insulator's conduction edge over the channel's valence edge was 0.68 eV off (root mean square), where 0.5 was allowed and predicting no change gives 0.70. A change of insulator was 0.69 eV off for electrons, against 0.64, and 0.87 for holes, against 0.92. Without silica, both were about twice as far off as predicting no change. Against internal photoemission, the conduction edges of insulators other than silica lay 0.5 eV too low on silicon, on average, and 0.5 eV too high on germanium. Barriers for holes were 0.7 eV too high on average, and Al₂O₃'s and HfO₂'s on silicon 0.9 to 2.3 eV too high. Nine of the alloy channels weren't compared, SiGe among them. The channel's gap, which the barrier for electrons subtracts, is unchecked, as are the density, the permittivity and the bonds.", "properties": {}}, "known_limit": "Where our DFT code holds a lanthanide's 4f shell in the core, it uses pslibrary's PAW files with an added f projector. That projector was set by agreement with VASP, so a repeat in VASP isn't wholly independent.", "caveats": ["The potential feels no long-range field, and it sets where the ions near the interface end up, and so the interface's dipole. Melting eight pairs again in r²SCAN moved their mean barriers by up to 0.7 eV, and the standard errors leave that out.", "A stack has a gap if r²SCAN gives it over 0.3 eV at its one k-point. The others are averaged in, and the mean is unsound if they are the majority.", "The learned potential treated Tm as Lu. DFT has Tm with its 4f shell in the core, so the edges leave out any 4f levels.", "By our own rule, a cell is partly crystallised if its cations' strongest Bragg peak is over half a perfect crystal's. Glassy ones have 0.15 to 0.4 of it, and some lie between.", "The hybrid's gaps of these glasses can miss those of real films by about 2 eV either way. Silica's is 9.9 eV against a measured 8.9 (Afanas'ev and Stesmans, 2000)."], "this_stack": {"electron_barrier_ev": 2.647, "hole_barrier_ev": 2.13, "r2scan_gap_at_one_k_point_ev": 1.197}, "mean_of_all_stacks": {"electron_barrier_ev": 2.409, "hole_barrier_ev": 2.367, "percent_with_a_gap": 100.0}, "partly_crystallised": false, "strongest_bragg_peak_of_the_cations": 0.257, "mean_atom_of_the_channel_faces": {"bonds_to_insulator_anions": 2.0, "bonds_to_insulator_cations": 0.062, "bonds_along_the_face": 0.0, "share_with_under_four_bonds": 0.0}, "largest_force_left_ev_angstrom": 0.992, "quench_ps": 13.8, "structure_from_learned_potential": {"lattice_angstrom": [[11.106, 0.0, 0.0], [0.0, 11.106, 0.0], [0.0, 0.0, 30.507]], "sites_fractional": [["Si", 0.0462, 0.0127, 0.4814], ["Ge", 0.253, 0.2442, 0.4578], ["Si", 0.0025, 0.5099, 0.4542], ["Ge", 0.2224, 0.7155, 0.4543], ["Si", 0.5024, 0.0029, 0.4453], ["Ge", 0.7174, 0.2155, 0.4533], ["Si", 0.5262, 0.5253, 0.4593], ["Ge", 0.746, 0.734, 0.4557], ["Si", 0.1179, 0.3672, 0.412], ["Ge", 0.3699, 0.127, 0.4049], ["Si", 0.11, 0.8822, 0.4149], ["Ge", 0.3827, 0.6184, 0.41], ["Si", 0.614, 0.3741, 0.4118], ["Ge", 0.8909, 0.1087, 0.415], ["Si", 0.6259, 0.8701, 0.4076], ["Ge", 0.8813, 0.6248, 0.4062], ["Si", 0.9969, 0.2466, 0.3653], ["Ge", 0.24, 0.9946, 0.3646], ["Si", 0.004, 0.7552, 0.3643], ["Ge", 0.2452, 0.4943, 0.3657], ["Si", 0.5006, 0.2513, 0.3634], ["Ge", 0.7528, 0.0012, 0.365], ["Si", 0.5007, 0.7481, 0.3637], ["Ge", 0.7442, 0.4967, 0.3651], ["Si", 0.1223, 0.125, 0.3185], ["Ge", 0.3778, 0.375, 0.3185], ["Si", 0.1223, 0.625, 0.3185], ["Ge", 0.3778, 0.875, 0.3185], ["Si", 0.6223, 0.125, 0.3185], ["Ge", 0.8778, 0.375, 0.3185], ["Si", 0.6223, 0.625, 0.3185], ["Ge", 0.8778, 0.875, 0.3185], ["Si", 0.0027, 0.0, 0.273], ["Ge", 0.2472, 0.25, 0.273], ["Si", 0.0027, 0.5, 0.273], ["Ge", 0.2472, 0.75, 0.273], ["Si", 0.5027, 0.0, 0.273], ["Ge", 0.7472, 0.25, 0.273], ["Si", 0.5027, 0.5, 0.273], ["Ge", 0.7472, 0.75, 0.273], ["Si", 0.1223, 0.375, 0.2275], ["Ge", 0.3778, 0.125, 0.2275], ["Si", 0.1223, 0.875, 0.2275], ["Ge", 0.3778, 0.625, 0.2275], ["Si", 0.6223, 0.375, 0.2275], ["Ge", 0.8778, 0.125, 0.2275], ["Si", 0.6223, 0.875, 0.2275], ["Ge", 0.8778, 0.625, 0.2275], ["Si", 0.0027, 0.25, 0.182], ["Ge", 0.2472, 0.0, 0.182], ["Si", 0.0027, 0.75, 0.182], ["Ge", 0.2472, 0.5, 0.182], ["Si", 0.5027, 0.25, 0.182], ["Ge", 0.7472, 0.0, 0.182], ["Si", 0.5027, 0.75, 0.182], ["Ge", 0.7472, 0.5, 0.182], ["Si", 0.1223, 0.125, 0.1365], ["Ge", 0.3778, 0.375, 0.1365], ["Si", 0.1223, 0.625, 0.1365], ["Ge", 0.3778, 0.875, 0.1365], ["Si", 0.6223, 0.125, 0.1365], ["Ge", 0.8778, 0.375, 0.1365], ["Si", 0.6223, 0.625, 0.1365], ["Ge", 0.8778, 0.875, 0.1365], ["Si", 0.0007, 0.0017, 0.0889], ["Ge", 0.254, 0.2451, 0.0926], ["Si", 0.0048, 0.4996, 0.0905], ["Ge", 0.245, 0.7514, 0.0873], ["Si", 0.5008, 0.0028, 0.0901], ["Ge", 0.7452, 0.247, 0.0891], ["Si", 0.5005, 0.5008, 0.0921], ["Ge", 0.7502, 0.7444, 0.0917], ["Si", 0.1308, 0.3704, 0.0493], ["Ge", 0.379, 0.1287, 0.0426], ["Si", 0.1153, 0.8772, 0.0402], ["Ge", 0.383, 0.6225, 0.0441], ["Si", 0.6058, 0.3669, 0.0465], ["Ge", 0.8755, 0.1256, 0.0412], ["Si", 0.6231, 0.8717, 0.0488], ["Ge", 0.8781, 0.6196, 0.0441], ["Si", 0.0158, 0.2523, 0.0029], ["Ge", 0.2248, 0.0327, 0.9963], ["Si", 0.975, 0.7627, 0.9971], ["Ge", 0.2734, 0.4707, 0.0007], ["Si", 0.4821, 0.2661, 0.9931], ["Ge", 0.7586, 0.9688, 0.9985], ["Si", 0.5234, 0.7384, 0.0019], ["Ge", 0.7208, 0.5021, 0.0034], ["O", 0.9355, 0.6001, 0.5731], ["Tm", 0.8, 0.0, 0.8882], ["Tm", 0.0911, 0.5154, 0.7062], ["O", 0.7345, 0.7805, 0.6112], ["O", 0.3978, 0.1912, 0.8358], ["O", 0.718, 0.449, 0.9489], ["O", 0.2714, 0.7343, 0.5103], ["Tm", 0.5477, 0.5255, 0.8271], ["O", 0.0962, 0.6138, 0.4757], ["O", 0.711, 0.2607, 0.6705], ["O", 0.5177, 0.0055, 0.6647], ["O", 0.2091, 0.1526, 0.7513], ["O", 0.482, 0.9367, 0.8667], ["O", 0.1924, 0.0171, 0.6683], ["O", 0.8665, 0.1684, 0.9128], ["O", 0.5726, 0.7039, 0.7103], ["Tm", 0.3542, 0.5906, 0.5552], ["Tm", 0.537, 0.0664, 0.8156], ["O", 0.2279, 0.5328, 0.9498], ["Tm", 0.3546, 0.0393, 0.6267], ["O", 0.91, 0.4571, 0.4892], ["Tm", 0.0601, 0.257, 0.7922], ["Tm", 0.5187, 0.8899, 0.721], ["O", 0.6787, 0.9869, 0.9481], ["O", 0.8749, 0.1849, 0.7565], ["O", 0.4001, 0.6597, 0.6181], ["O", 0.2827, 0.8873, 0.5929], ["Tm", 0.7109, 0.6391, 0.9159], ["O", 0.966, 0.3524, 0.9701], ["Tm", 0.9811, 0.0116, 0.6445], ["O", 0.8092, 0.7618, 0.5087], ["O", 0.7831, 0.7984, 0.8841], ["O", 0.8576, 0.0787, 0.5948], ["O", 0.9606, 0.4729, 0.6559], ["Tm", 0.3753, 0.6346, 0.914], ["Tm", 0.7576, 0.8033, 0.8109], ["O", 0.0791, 0.5645, 0.8583], ["O", 0.0634, 0.2966, 0.5606], ["Tm", 0.9039, 0.5362, 0.8232], ["O", 0.1031, 0.1441, 0.9802], ["O", 0.4023, 0.9669, 0.7708], ["O", 0.8117, 0.9964, 0.6764], ["Tm", 0.9814, 0.7436, 0.889], ["O", 0.3734, 0.4872, 0.8661], ["O", 0.9427, 0.5684, 0.7522], ["O", 0.2699, 0.7235, 0.871], ["Tm", 0.0751, 0.4578, 0.6007], ["O", 0.3807, 0.3633, 0.9757], ["O", 0.6787, 0.1366, 0.8576], ["Tm", 0.0514, 0.1386, 0.9071], ["O", 0.6483, 0.6044, 0.4731], ["O", 0.7484, 0.5729, 0.6621], ["O", 0.6222, 0.5489, 0.5783], ["O", 0.9989, 0.1934, 0.661], ["Tm", 0.239, 0.5678, 0.821], ["O", 0.1847, 0.8479, 0.7932], ["Tm", 0.3577, 0.8364, 0.8248], ["O", 0.6385, 0.0161, 0.5711], ["O", 0.9549, 0.7521, 0.8191], ["Tm", 0.241, 0.2467, 0.5524], ["O", 0.7167, 0.6146, 0.8048], ["Tm", 0.0564, 0.7314, 0.545], ["Tm", 0.7982, 0.9027, 0.5639], ["Tm", 0.3013, 0.3133, 0.8736], ["O", 0.6637, 0.3877, 0.8538], ["O", 0.7373, 0.4057, 0.746], ["O", 0.171, 0.6332, 0.5862], ["Tm", 0.5578, 0.158, 0.5417], ["O", 0.548, 0.2599, 0.6009], ["O", 0.5243, 0.4713, 0.6662], ["Tm", 0.7486, 0.6025, 0.7321], ["O", 0.2934, 0.0232, 0.9444], ["O", 0.5917, 0.1055, 0.468], ["O", 0.3719, 0.0966, 0.5521], ["O", 0.0634, 0.7122, 0.6786], ["Tm", 0.896, 0.6806, 0.6359], ["O", 0.0652, 0.3401, 0.7288], ["Tm", 0.5728, 0.3359, 0.7167], ["Tm", 0.3591, 0.2662, 0.7722], ["Tm", 0.4818, 0.9843, 0.9315], ["O", 0.0265, 0.6887, 0.9558], ["O", 0.5434, 0.2052, 0.95], ["O", 0.8287, 0.7851, 0.7421], ["Tm", 0.1765, 0.2249, 0.6851], ["O", 0.927, 0.0613, 0.5055], ["O", 0.3836, 0.2732, 0.6992], ["Tm", 0.2413, 0.7534, 0.6407], ["O", 0.8692, 0.8562, 0.9799], ["Tm", 0.2272, 0.9632, 0.7364], ["O", 0.4304, 0.9262, 0.4807], ["O", 0.2066, 0.4344, 0.6577], ["Tm", 0.7814, 0.5365, 0.5375], ["O", 0.2122, 0.6006, 0.7515], ["O", 0.1641, 0.1063, 0.4855], ["O", 0.2706, 0.2095, 0.6203], ["Tm", 0.7027, 0.2783, 0.9095], ["O", 0.6306, 0.6441, 0.9846], ["O", 0.9164, 0.3498, 0.8243], ["Tm", 0.4026, 0.6162, 0.7311], ["O", 0.2237, 0.365, 0.8108], ["O", 0.4635, 0.449, 0.7645], ["Tm", 0.7463, 0.2735, 0.8023], ["Tm", 0.8914, 0.2211, 0.5494], ["O", 0.8779, 0.5707, 0.8942], ["O", 0.974, 0.8442, 0.5962], ["Tm", 0.6806, 0.0879, 0.6378], ["Tm", 0.2891, 0.9346, 0.526], ["O", 0.5724, 0.2091, 0.7692], ["Tm", 0.8304, 0.9974, 0.745], ["O", 0.6473, 0.9355, 0.7723], ["O", 0.0218, 0.9501, 0.7448], ["O", 0.55, 0.6391, 0.8845], ["Tm", 0.0382, 0.9532, 0.8211], ["O", 0.0967, 0.9023, 0.512], ["O", 0.3371, 0.8047, 0.7016], ["O", 0.4234, 0.6768, 0.7964], ["O", 0.8161, 0.3804, 0.5768], ["O", 0.4597, 0.7963, 0.9586], ["Tm", 0.3797, 0.3699, 0.6359], ["Tm", 0.0222, 0.7505, 0.7505], ["Tm", 0.5911, 0.665, 0.6357], ["O", 0.4469, 0.4975, 0.501], ["O", 0.1321, 0.3128, 0.9027], ["O", 0.0988, 0.1223, 0.84], ["O", 0.8481, 0.979, 0.8186], ["O", 0.297, 0.4168, 0.5716], ["Tm", 0.8866, 0.3087, 0.7001], ["Tm", 0.0468, 0.4765, 0.9227], ["O", 0.7232, 0.2499, 0.5099], ["Tm", 0.6757, 0.4033, 0.6214], ["O", 0.9993, 0.9414, 0.8916]]}, "structure_after_r2scan": {"lattice_angstrom": [[11.106, 0.0, 0.0], [0.0, 11.106, 0.0], [0.0, 0.0, 30.507]], "sites_fractional": [["Si", 0.0671, 0.0116, 0.4742], ["Ge", 0.2699, 0.2481, 0.4578], ["Si", 0.0082, 0.5079, 0.4545], ["Ge", 0.2228, 0.7191, 0.4547], ["Si", 0.5078, 0.0041, 0.4467], ["Ge", 0.702, 0.235, 0.4538], ["Si", 0.5236, 0.5334, 0.4596], ["Ge", 0.7481, 0.7335, 0.4558], ["Si", 0.1279, 0.3682, 0.4136], ["Ge", 0.3762, 0.125, 0.4045], ["Si", 0.1188, 0.881, 0.4129], ["Ge", 0.3827, 0.6256, 0.4102], ["Si", 0.6056, 0.3832, 0.4101], ["Ge", 0.8711, 0.1376, 0.418], ["Si", 0.6277, 0.8688, 0.4091], ["Ge", 0.8837, 0.6226, 0.4071], ["Si", 0.0048, 0.2511, 0.3672], ["Ge", 0.2446, 0.9967, 0.3634], ["Si", 0.003, 0.7543, 0.3641], ["Ge", 0.248, 0.4964, 0.3656], ["Si", 0.5006, 0.2514, 0.3622], ["Ge", 0.7544, 0.9989, 0.3667], ["Si", 0.5022, 0.7511, 0.3634], ["Ge", 0.745, 0.4985, 0.3646], ["Si", 0.1223, 0.125, 0.3185], ["Ge", 0.3778, 0.375, 0.3185], ["Si", 0.1223, 0.625, 0.3185], ["Ge", 0.3778, 0.875, 0.3185], ["Si", 0.6223, 0.125, 0.3185], ["Ge", 0.8778, 0.375, 0.3185], ["Si", 0.6223, 0.625, 0.3185], ["Ge", 0.8778, 0.875, 0.3185], ["Si", 0.0027, 0.0, 0.273], ["Ge", 0.2472, 0.25, 0.273], ["Si", 0.0027, 0.5, 0.273], ["Ge", 0.2472, 0.75, 0.273], ["Si", 0.5027, 0.0, 0.273], ["Ge", 0.7472, 0.25, 0.273], ["Si", 0.5027, 0.5, 0.273], ["Ge", 0.7472, 0.75, 0.273], ["Si", 0.1223, 0.375, 0.2275], ["Ge", 0.3778, 0.125, 0.2275], ["Si", 0.1223, 0.875, 0.2275], ["Ge", 0.3778, 0.625, 0.2275], ["Si", 0.6223, 0.375, 0.2275], ["Ge", 0.8778, 0.125, 0.2275], ["Si", 0.6223, 0.875, 0.2275], ["Ge", 0.8778, 0.625, 0.2275], ["Si", 0.0027, 0.25, 0.182], ["Ge", 0.2472, 0.0, 0.182], ["Si", 0.0027, 0.75, 0.182], ["Ge", 0.2472, 0.5, 0.182], ["Si", 0.5027, 0.25, 0.182], ["Ge", 0.7472, 0.0, 0.182], ["Si", 0.5027, 0.75, 0.182], ["Ge", 0.7472, 0.5, 0.182], ["Si", 0.1223, 0.125, 0.1365], ["Ge", 0.3778, 0.375, 0.1365], ["Si", 0.1223, 0.625, 0.1365], ["Ge", 0.3778, 0.875, 0.1365], ["Si", 0.6223, 0.125, 0.1365], ["Ge", 0.8778, 0.375, 0.1365], ["Si", 0.6223, 0.625, 0.1365], ["Ge", 0.8778, 0.875, 0.1365], ["Si", 0.9999, 0.0028, 0.0892], ["Ge", 0.254, 0.2465, 0.093], ["Si", 0.0042, 0.5004, 0.0911], ["Ge", 0.2451, 0.7524, 0.0881], ["Si", 0.5004, 0.0033, 0.0909], ["Ge", 0.7456, 0.2472, 0.0899], ["Si", 0.4998, 0.5012, 0.0923], ["Ge", 0.751, 0.7439, 0.0922], ["Si", 0.1312, 0.3729, 0.0501], ["Ge", 0.3811, 0.13, 0.0433], ["Si", 0.1163, 0.8787, 0.0411], ["Ge", 0.3829, 0.6255, 0.0445], ["Si", 0.6087, 0.3683, 0.0473], ["Ge", 0.8749, 0.1274, 0.0414], ["Si", 0.6235, 0.8734, 0.0502], ["Ge", 0.8791, 0.6204, 0.0441], ["Si", 0.0159, 0.255, 0.0044], ["Ge", 0.2259, 0.0345, 0.998], ["Si", 0.9763, 0.7649, 0.9986], ["Ge", 0.2738, 0.4735, 0.0019], ["Si", 0.4834, 0.269, 0.9947], ["Ge", 0.759, 0.9693, 0.0002], ["Si", 0.5249, 0.7419, 0.0032], ["Ge", 0.7211, 0.5055, 0.0046], ["O", 0.9403, 0.6057, 0.5725], ["Tm", 0.8066, 0.005, 0.8888], ["Tm", 0.0987, 0.5221, 0.7068], ["O", 0.7396, 0.7838, 0.6144], ["O", 0.4052, 0.1962, 0.8369], ["O", 0.7191, 0.455, 0.9502], ["O", 0.2654, 0.7461, 0.5107], ["Tm", 0.5544, 0.53, 0.8281], ["O", 0.0976, 0.6173, 0.4754], ["O", 0.7183, 0.2679, 0.6714], ["O", 0.5252, 0.0144, 0.6657], ["O", 0.2168, 0.1588, 0.7511], ["O", 0.4865, 0.9431, 0.8683], ["O", 0.1982, 0.0227, 0.6673], ["O", 0.8725, 0.1715, 0.916], ["O", 0.5798, 0.71, 0.7114], ["Tm", 0.3549, 0.6032, 0.5568], ["Tm", 0.5439, 0.0711, 0.8164], ["O", 0.2302, 0.5369, 0.9514], ["Tm", 0.3622, 0.0472, 0.6265], ["O", 0.9188, 0.4516, 0.4905], ["Tm", 0.0675, 0.2593, 0.792], ["Tm", 0.5245, 0.8967, 0.7218], ["O", 0.6817, 0.9903, 0.9498], ["O", 0.8848, 0.1905, 0.7562], ["O", 0.4023, 0.6626, 0.6209], ["O", 0.2866, 0.8948, 0.5923], ["Tm", 0.7163, 0.6466, 0.917], ["O", 0.9657, 0.3567, 0.9722], ["Tm", 0.9926, 0.0248, 0.6391], ["O", 0.8099, 0.7639, 0.5092], ["O", 0.7906, 0.8045, 0.8849], ["O", 0.8802, 0.082, 0.584], ["O", 0.9684, 0.4847, 0.6558], ["Tm", 0.3798, 0.6375, 0.9155], ["Tm", 0.7668, 0.8102, 0.811], ["O", 0.0841, 0.566, 0.8592], ["O", 0.073, 0.3026, 0.5585], ["Tm", 0.9062, 0.5366, 0.8244], ["O", 0.1043, 0.1463, 0.9827], ["O", 0.4089, 0.9734, 0.7723], ["O", 0.8256, 0.01, 0.6729], ["Tm", 0.9891, 0.7481, 0.8895], ["O", 0.3789, 0.4904, 0.8676], ["O", 0.9503, 0.5741, 0.7537], ["O", 0.275, 0.7261, 0.8723], ["Tm", 0.0825, 0.463, 0.6007], ["O", 0.3818, 0.3661, 0.9785], ["O", 0.6849, 0.143, 0.8594], ["Tm", 0.0584, 0.1421, 0.9089], ["O", 0.6512, 0.6043, 0.4734], ["O", 0.7545, 0.5751, 0.6633], ["O", 0.631, 0.5543, 0.5791], ["O", 0.0072, 0.2056, 0.6585], ["Tm", 0.2441, 0.5704, 0.8215], ["O", 0.1923, 0.852, 0.7937], ["Tm", 0.3643, 0.8395, 0.8259], ["O", 0.6458, 0.0209, 0.5731], ["O", 0.9622, 0.7591, 0.8202], ["Tm", 0.2519, 0.2571, 0.5525], ["O", 0.7227, 0.6213, 0.8059], ["Tm", 0.0597, 0.7377, 0.5453], ["Tm", 0.7996, 0.8991, 0.5664], ["Tm", 0.3033, 0.3163, 0.8738], ["O", 0.6779, 0.3957, 0.8545], ["O", 0.7457, 0.4109, 0.7482], ["O", 0.1749, 0.6414, 0.5872], ["Tm", 0.5619, 0.1601, 0.5425], ["O", 0.5582, 0.2611, 0.6017], ["O", 0.5335, 0.4781, 0.667], ["Tm", 0.7573, 0.6089, 0.7333], ["O", 0.2937, 0.0262, 0.9461], ["O", 0.5956, 0.1107, 0.4683], ["O", 0.3781, 0.1015, 0.5531], ["O", 0.0714, 0.718, 0.6797], ["Tm", 0.9049, 0.6821, 0.6374], ["O", 0.0723, 0.3457, 0.7289], ["Tm", 0.5814, 0.3433, 0.7178], ["Tm", 0.3681, 0.2706, 0.7726], ["Tm", 0.485, 0.991, 0.9326], ["O", 0.0302, 0.6923, 0.9576], ["O", 0.5445, 0.2083, 0.9516], ["O", 0.8387, 0.7914, 0.7427], ["Tm", 0.1847, 0.2334, 0.685], ["O", 0.9384, 0.0873, 0.4754], ["O", 0.3915, 0.281, 0.6994], ["Tm", 0.2439, 0.7647, 0.6421], ["O", 0.8689, 0.8569, 0.982], ["Tm", 0.2335, 0.9695, 0.7366], ["O", 0.4414, 0.9312, 0.4846], ["O", 0.212, 0.4382, 0.6583], ["Tm", 0.7861, 0.5431, 0.537], ["O", 0.2194, 0.6091, 0.7521], ["O", 0.1825, 0.1029, 0.4835], ["O", 0.2796, 0.2187, 0.62], ["Tm", 0.7104, 0.2833, 0.9102], ["O", 0.6324, 0.6483, 0.9865], ["O", 0.9253, 0.3504, 0.826], ["Tm", 0.4098, 0.6212, 0.7318], ["O", 0.2296, 0.3691, 0.8114], ["O", 0.4687, 0.4543, 0.7657], ["Tm", 0.7558, 0.2758, 0.8028], ["Tm", 0.8994, 0.2395, 0.5439], ["O", 0.8828, 0.5762, 0.8956], ["O", 0.9784, 0.8457, 0.5971], ["Tm", 0.6825, 0.0975, 0.6385], ["Tm", 0.29, 0.9451, 0.5257], ["O", 0.5777, 0.2161, 0.7705], ["Tm", 0.8412, 0.0013, 0.743], ["O", 0.6559, 0.9432, 0.7723], ["O", 0.0305, 0.9564, 0.7463], ["O", 0.5543, 0.6439, 0.8859], ["Tm", 0.0467, 0.9598, 0.8222], ["O", 0.0831, 0.9197, 0.5145], ["O", 0.3437, 0.8144, 0.702], ["O", 0.431, 0.6803, 0.7973], ["O", 0.8264, 0.3853, 0.5764], ["O", 0.4633, 0.8021, 0.9601], ["Tm", 0.3869, 0.3817, 0.6368], ["Tm", 0.0334, 0.7556, 0.7521], ["Tm", 0.5958, 0.6678, 0.6378], ["O", 0.4465, 0.5087, 0.502], ["O", 0.1378, 0.3171, 0.9067], ["O", 0.1102, 0.1288, 0.8419], ["O", 0.8563, 0.9875, 0.8188], ["O", 0.3, 0.4287, 0.5727], ["Tm", 0.8948, 0.3149, 0.7], ["Tm", 0.0498, 0.4801, 0.9236], ["O", 0.7203, 0.2637, 0.5099], ["Tm", 0.6859, 0.4089, 0.6218], ["O", 0.0046, 0.9475, 0.893]]}, "definitions": "The barrier for holes is the channel's valence edge less the insulator's, and that for electrons is the insulator's conduction edge less the channel's. By our own rule, the glass's valence edge passes over one filled level for every 20 anions, which in oxides usually puts it 0.2 to 0.7 eV under the highest, and with nitrogen can put it further. Its conduction edge passes over up to as many empty levels that are spread over fewer than ten atoms.", "run_times": ["r²SCAN and HSE06 on the channel's crystal in our DFT code (8 atoms): 40 s on 16 vCPUs (AMD EPYC).", "melt, quench and vibrations of the glass with PET-MAD, 6 runs (100 atoms): 1,040 to 2,305 s each on 4 vCPUs (AMD EPYC, Intel Xeon).", "r²SCAN relaxation of the glass in our DFT code, 6 runs (100 atoms): 101 to 878 s each on 16 vCPUs (AMD EPYC, Intel Xeon).", "levels of the glass in our DFT code, once with HSE06 and twice with dielectric-dependent PBE0, 6 runs (100 atoms): 205 to 472 s each on 16 vCPUs (AMD EPYC, Intel Xeon).", "melt and quench of the insulator on the channel with PET-MAD, 10 runs (219 atoms): 577 to 1,211 s each on 16 vCPUs (AMD EPYC, Intel Xeon).", "r²SCAN relaxation of the stack in our DFT code, 10 runs (219 atoms): 234 to 566 s each on 16 vCPUs (Intel Xeon)."]}